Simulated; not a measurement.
{"formula": "Rb3PuNb2O8", "space_group": "P-3m1", "property": "magnetic ground state among collinear orders", "method": {"name": "r²SCAN", "program": "dft", "known_error": "On compounds of Ce, Yb and the actinides in our tests, it told rightly whether a magnet has a net moment or is an antiferromagnet in 29 of 41, and gave moments to 30 of 43 that have no magnetic order."}, "notes": ["The moments are spins alone, and a site's is that within a sphere whose radius is about 0.4 of its atom's shortest bond.", "The values with spin–orbit coupling rest on a further run, with no atom moved and the spins started along c. All the others leave it out. A small change in an actinide's spin doesn't show that the coupling matters little.", "A partly filled 5f shell has several states in r²SCAN, and a calculation can end in one that is up to 0.1 eV per atom above the lowest, with another gap and another ranking of the magnetic orders.", "The moments on plutonium are the spins alone, without the orbital moment, which opposes the spin and is usually as large or larger. The real moments on plutonium, and their order, may be quite different, or they may vanish. With five 5f electrons plutonium's real moment is about 1 μB at most, and with six it is zero, so a larger spin here doesn't mean a larger real moment.", "r²SCAN puts the filled 5f levels of plutonium too high and the empty ones too low, so the real gap may be much wider than r²SCAN's, as it was by 1.5 to 2 eV in our tests of three dioxides.", "The ground state's two gaps alone don't show whether spin–orbit coupling has inverted the bands.", "With spin–orbit coupling a gap in r²SCAN is usually too narrow, unless the bands are inverted, so it needn't be nearer the real one than the gap without."], "caution": "Some of these results are doubtful; see the notes after them.", "values": {"magnetic_order": "ferromagnetic", "kind_of_order_is_decided_in_this_method": false, "net_moment_μB_per_formula_unit": 5.0, "magnetisation_T": 0.22, "site_moments_μB": {"Pu": 4.39}, "with_spin_orbit": {"sizes_of_spin_moments_μB": {"Pu": 4.24}, "net_spin_moment_μB_per_formula_unit": 4.87}, "without_it_on_the_same_k_points": {"sizes_of_spin_moments_μB": {"Pu": 4.39}, "net_spin_moment_μB_per_formula_unit": 5.0}, "list_of_orders": [{"order": "spins opposed in none of the Pu–Pu pairs at 6.23 Å and all at 7.99 Å", "energy_meV_per_magnetic_atom": 0.0}, {"order": "parallel spins", "energy_meV_per_magnetic_atom": 0}, {"order": "spins opposed in 2/3 of the Pu–Pu pairs at 6.23 Å and all at 7.99 Å", "energy_meV_per_magnetic_atom": 0.4}, {"order": "spins opposed in 2/3 of the Pu–Pu pairs at 6.23 Å and none at 7.99 Å", "energy_meV_per_magnetic_atom": 0.4}]}, "structure": {"cell": {"a": 6.231, "c": 7.99}, "sites": [["Rb", "1a", 0, 0, 0], ["Rb", "2d", "1/3", "2/3", 0.3228], ["Pu", "1b", 0, 0, 0.5], ["Nb", "2d", "1/3", "2/3", 0.7673], ["O", "2d", "1/3", "2/3", 0.9911], ["O", "6i", 0.1713, 0.8287, 0.6819]], "relaxed_in": "r²SCAN", "starting_structure": "a calculated one from the Alexandria database"}, "ground_state": {"method": "r²SCAN", "program": "dft", "energy_above_hull_meV_per_atom": 9}, "notes_on_the_results": {"notes": ["By their coarse meshes of k-points, the list's energies can be several meV off.", "The lowest orders that were compared lie within 1 meV per magnetic atom of each other, so in this method the crystal would order only below about 10 K, if at all, unless other pairs of spins couple more strongly.", "The magnetic order is undecided, since the lowest states are too close to rank with confidence. One of them has opposed spins and no net moment, and the values are for another.", "This is the lowest state found from four collinear starts. The list's distances and energies, per Pu, are from rougher runs with fewer k-points, on the structure relaxed from parallel spins. With the full k-points, and relaxed only where that promised a gain, the best other state lies within 0.1 meV per Pu of it. In the rougher runs, an opposed order at +0.4 meV per Pu has a gap in r²SCAN that is 0.08 eV wider than parallel spins'.", "A run with spin–orbit coupling can settle in several states, so it was started both afresh and from the saved density of a run without the coupling. The start from the density gives the values with the coupling, since it ended 153 meV per Pu atom below the fresh start, which had a gap of 0.20 eV. These starts can't rule out a still lower state. Each run that read the density was on the DFT code, and its time includes a repeat of the run that saved it."]}}